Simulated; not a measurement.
{"formula": "Y3BiSb2", "space_group": "Immm", "property": "Bader charges", "method": {"name": "r²SCAN+rVV10, with Bader's analysis of the density", "program": "our DFT code", "known_error": "In our tests on over 100 crystals, our DFT code's and VASP's mean charges of an element differed by 0.01 e in the median, and by about 0.3 e at most, in perchlorates, where our DFT code's match a calculation with all the electrons."}, "notes": ["A Bader charge is not an oxidation state: in a salt it's usually smaller, and in an alloy it also counts how the atoms share the space.", "Our own script averages the atoms' charges, and gives any maximum of the density on a bond between two like atoms of a non-metal or metalloid to those atoms.", "Electrons between the atoms, as in an electride, count as an atom's unless the density has a maximum there.", "The values leave out spin–orbit coupling."], "structure": {"cell": {"a": 4.396, "b": 6.221, "c": 13.197}, "sites": [["Y", "2a", 0, 0, 0], ["Y", "4i", 0, 0, 0.3301], ["Bi", "2d", 0.5, 0, 0.5], ["Sb", "4j", 0.5, 0, 0.1657]], "relaxed_in": "r²SCAN+rVV10", "starting_structure": "a calculated one from the Alexandria database"}, "values": {"mean_charges_e": {"Y": 1.73, "Bi": -1.66, "Sb": -1.76}, "mean_basin_volumes_Å3": {"Y": 17.0, "Bi": 43.7, "Sb": 42.8}}, "ground_state": {"method": "r²SCAN+rVV10", "program": "our DFT code", "energy_above_hull_meV_per_atom": 1, "magnetic_order": "none"}, "run_times": {"this_property": ["Our DFT code, r²SCAN+rVV10 single point with Bader charges (6 atoms, 480 k-points): 37 s on 4 vCPUs (Intel Xeon)."]}}